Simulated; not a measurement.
{"series": "S on Ge's site in ordered SiGe, at each charge, as a scatterer of heat", "what_changes": "the charge", "about": "These values are gathered from the members' own records, and the series may have further members that aren't given here. A pair of members is compared in the methods that have both. The methods disagree on it if two put it in opposite orders, each by more than any stated margin, and it's otherwise too close to tell if one is within that margin. Signs are counted likewise. A percentage is null where the mean size is within the margin. Agreement between methods doesn't show that they're right.", "quantities": [{"quantity": "the thermal resistivity that 1e20 defects per cm³ add at 300 K, in m K/kW", "methods_and_checks": ["Each value is from VASP's force constants in that method, our T-matrix for one defect, and phono3py's Boltzmann equation, with our own sum over the three lowest branches. HSE06 and PBEsol take part of their force constants from r²SCAN, so the three aren't independent. Scattering by free carriers is left out, and for dopants that give them the measured added resistivity is typically four times r²SCAN's. For other impurities r²SCAN's is typically off by a factor of 1.6, either way. Both missed our pass mark of 1.5. Defects nearly always lower the conductivity, so the tally of signs says little here."], "members": [{"member": "a charge of +1", "note": "It's rough in r²SCAN, for a reason that its own record gives.", "r²SCAN": 12.2}, {"member": "a charge of 0", "note": "It's rough in every method, for a reason that its own record gives.", "r²SCAN": 26.7, "HSE06": 25.7, "PBEsol": 22.0}]}, {"quantity": "the fall in the conductivity, as a mean over directions, at 300 K with 1e20 defects per cm³, in per cent", "methods_and_checks": ["Each value is from VASP's force constants in that method, our T-matrix for one defect, and phono3py's Boltzmann equation, with our own sum over the three lowest branches. HSE06 and PBEsol take part of their force constants from r²SCAN, so the three aren't independent. Scattering by free carriers is left out, and for dopants that give them the measured added resistivity is typically four times r²SCAN's. For other impurities r²SCAN's is typically off by a factor of 1.6, either way. Both missed our pass mark of 1.5. Defects nearly always lower the conductivity, so the tally of signs says little here."], "members": [{"member": "a charge of +1", "note": "It's rough in r²SCAN, for a reason that its own record gives.", "r²SCAN": 61.0}, {"member": "a charge of 0", "note": "It's rough in every method, for a reason that its own record gives.", "r²SCAN": 77.4, "HSE06": 77.4, "PBEsol": 70.2}]}, {"quantity": "the guest's mean stiffness against being moved alone, as a change in per cent from that of the atom that it replaces", "methods_and_checks": ["Each value is from VASP's force constants in that method, our T-matrix for one defect, and phono3py's Boltzmann equation, with our own sum over the three lowest branches. HSE06 and PBEsol take part of their force constants from r²SCAN, so the three aren't independent. Scattering by free carriers is left out, and for dopants that give them the measured added resistivity is typically four times r²SCAN's. For other impurities r²SCAN's is typically off by a factor of 1.6, either way. Both missed our pass mark of 1.5."], "members": [{"member": "a charge of +1", "note": "It's rough in r²SCAN, for a reason that its own record gives.", "r²SCAN": -51.0}, {"member": "a charge of 0", "note": "It's rough in every method, for a reason that its own record gives.", "r²SCAN": -71.0, "HSE06": -69.0, "PBEsol": -66.0}]}]}